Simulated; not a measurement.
{"material": "amorphous Zr₅₅Ta₃₀Ba₁₀La₅ oxide", "family": "amorphous high-κ oxides", "design": {"base": "Zr", "second": "Ta", "second_percent": 30, "third": "La", "third_percent": 5, "fourth": "Ba", "fourth_percent": 10, "nitrogen": 0}, "nominal_atomic_percent": {"Ba": 3.31, "La": 1.65, "O": 66.94, "Ta": 9.92, "Zr": 18.18}, "method": "One cell of this glass, which learned potentials quenched from the melt and DFT then relaxed. One cell's values scatter about the glass's. Springs kept the hot anions from pairing. So fast a quench leaves more disorder than a real glass has, and the composition may really crystallise or unmix. VASP then calculated the cells in r²SCAN+rVV10 at one k-point, without spin. A cell counts as relaxed if no force is over 0.15 eV/Å. A learned potential proposes how the ions follow a strain or a field, and directions in which it slides are pinned. That can leave one cell's modulus a fifth too high. The moduli are Voigt's averages, an upper bound. Neighbours are counted within 1.32 times the cation's usual distance to its three nearest anions, and their means are over the cations. The mean bond length averages each kind of bond's median. The formation energy is from the elements' crystals and molecules, whose runs had their own cutoff and k-meshes, with no correction. The electrons' responses are plain r²SCAN's. The spectrum is of independent electrons on a finer mesh, with the empty bands raised by HSE06's shift. Tauc's line is fitted where α is 30,000 to 200,000 per cm, and no gap is given where it ends well below the cells' lowest transitions. The index is at 633 nm, from ε∞ in a finite field, with that spectrum's dispersion.", "check_against_measurements": {"summary": "Against measurements on dense films and bulk glasses of oxides and oxynitrides, this method's mean error, and its root-mean-square error in a change, were: density 1% low and 5% (45 cases); Young's modulus 18% low and 21% (29 cases); index 1% high and 3% (34 cases); dielectric constant κ 3% low and 37% (76 cases); Tauc gap 13% low and 23% (31 cases, and 1 with no value). Over amorphous materials of all sorts, they were 1% high and 2% for 50 bond lengths, and 1% high and 13% for 53 coordination numbers. No formation energy or thermal conductivity was compared.", "properties": {"density": {"bar": "met", "least_change_taken_as_resolved": "12%"}, "Young's modulus": {"bar": "missed, with an error in a change of 21% (23% among films), against a bar of 11% and 64% for predicting no change", "least_change_taken_as_resolved": "26%"}, "refractive index": {"bar": "missed, with an error in a change of 4.1% among films, against a bar of 3.5% and 19% for predicting no change", "least_change_taken_as_resolved": "7%"}, "dielectric constant κ": {"bar": "missed, with an error in a change of 37% (45% among films), against a bar of 15% and 90% for predicting no change", "least_change_taken_as_resolved": "57%"}, "Tauc gap": {"bar": "missed, with an error in a change of 23%, against a bar of 9% and 39% for predicting no change", "least_change_taken_as_resolved": "26%"}, "mean bond length": {"bar": "missed, with an error in a change of 2.7% among films, against a bar of 2% and 22% for predicting no change", "least_change_taken_as_resolved": "4%"}, "mean coordination number": {"bar": "missed, with an error in a change of 13% (15% among films), against a bar of 10% and 69% for predicting no change", "least_change_taken_as_resolved": "17%"}}}, "known_limit": "In the comparison with measurements, five of nine films with much La or Zr had a calculated κ of 1.6 to 1.8 times the measured one, though two of LaLuO₃ had a third too little. So a rise in κ that comes from adding either may not be real.", "atoms_in_the_cell": {"Ba": 3, "La": 2, "O": 67, "Ta": 10, "Zr": 18}, "density_g_per_cm3": 6.384, "youngs_modulus_gpa": 115.299, "mean_coordination": 6.636, "mean_bond_length_angstrom": 2.202, "formation_energy_ev_per_atom": -3.457, "static_dielectric_constant": 18.974, "refractive_index": 2.106, "tauc_gap_ev": 4.839, "bulk_modulus_gpa": 107.347, "shear_modulus_gpa": 43.641, "electronic_dielectric_constant": 4.285, "hse06_gap_between_levels_at_gamma_ev": 4.637, "failures": [], "structure_from_the_learned_potential": {"cubic_cell_side_angstrom": 11.093, "positions_angstrom": {"Ba": [[6.17, 4.818, 6.815], [6.291, 0.335, 2.739], [7.881, 2.369, 10.55]], "La": [[2.955, 9.18, 3.656], [3.267, 10.265, 10.548]], "O": [[10.615, 3.278, 5.77], [3.495, 0.34, 3.97], [7.874, 2.641, 6.334], [4.283, 7.138, 3.01], [4.915, 8.903, 9.028], [10.012, 0.196, 3.894], [6.662, 6.437, 2.059], [6.731, 7.898, 5.503], [1.362, 11.088, 2.416], [10.684, 10.736, 8.724], [9.835, 3.002, 8.863], [8.295, 1.126, 8.265], [3.043, 7.178, 10.076], [9.901, 0.41, 6.474], [5.599, 3.178, 3.054], [10.324, 7.596, 0.524], [10.504, 6.012, 5.158], [6.487, 5.912, 9.338], [8.86, 9.353, 6.099], [4.097, 9.667, 6.041], [1.25, 10.276, 5.633], [4.867, 7.016, 7.325], [0.384, 2.509, 2.925], [3.699, 4.331, 5.873], [2.489, 1.414, 10.072], [9.951, 8.458, 8.906], [5.285, 9.32, 3.701], [10.885, 0.723, 0.007], [10.816, 3.592, 0.187], [9.854, 9.896, 1.556], [3.329, 4.85, 2.326], [1.47, 5.832, 0.385], [3.232, 2.182, 7.434], [8.37, 10.26, 10.174], [10.274, 5.618, 2.288], [7.806, 7.639, 11.029], [2.451, 7.123, 4.978], [7.42, 8.452, 8.447], [6.779, 4.15, 1.134], [5.763, 2.535, 8.433], [8.572, 6.233, 7.245], [6.644, 10.643, 7.428], [5.337, 7.51, 11.088], [1.525, 4.725, 4.648], [10.251, 8.564, 3.955], [2.849, 8.643, 1.347], [7.474, 8.836, 2.568], [0.649, 2.055, 7.676], [1.845, 3.79, 9.542], [1.775, 7.403, 7.788], [1.231, 9.246, 10.039], [3.87, 5.062, 8.793], [8.202, 6.698, 3.837], [5.211, 1.202, 5.949], [4.733, 5.242, 0.294], [3.265, 2.251, 1.902], [1.108, 5.095, 7.293], [1.95, 1.841, 5.095], [8.619, 5.35, 10.826], [4.887, 2.594, 10.985], [11.009, 8.173, 6.376], [10.757, 5.951, 9.527], [8.452, 1.464, 1.738], [8.706, 3.846, 3.86], [2.615, 10.566, 8.012], [5.523, 10.535, 0.238], [5.749, 5.606, 4.371]], "Ta": [[9.802, 2.213, 7.148], [6.232, 7.726, 3.6], [10.647, 5.446, 0.408], [6.739, 5.949, 0.231], [1.015, 6.589, 6.094], [2.13, 1.465, 3.167], [6.609, 1.479, 7.161], [4.697, 6.784, 9.181], [10.488, 10.112, 5.184], [4.636, 3.598, 1.469]], "Zr": [[8.746, 10.179, 8.073], [9.311, 8.003, 2.259], [8.947, 7.353, 5.621], [7.116, 4.659, 3.161], [8.802, 6.846, 9.144], [3.557, 5.463, 4.277], [1.034, 9.4, 8.013], [10.421, 9.658, 10.674], [1.831, 3.37, 6.395], [10.231, 0.862, 1.973], [6.595, 9.192, 10.372], [1.677, 5.824, 9.247], [3.239, 0.43, 6.212], [10.662, 4.223, 3.902], [3.696, 2.864, 9.287], [0.522, 2.187, 9.792], [5.631, 8.897, 6.972], [3.351, 6.766, 1.062]]}}, "structure_relaxed_by_dft": {"cubic_cell_side_angstrom": 11.068, "positions_angstrom": {"Ba": [[6.168, 4.812, 6.812], [6.284, 0.378, 2.848], [7.845, 2.323, 10.527]], "La": [[2.931, 9.169, 3.632], [3.265, 10.252, 10.518]], "O": [[10.609, 3.278, 5.759], [3.487, 0.348, 3.964], [7.866, 2.658, 6.315], [4.277, 7.132, 2.991], [4.915, 8.892, 9.022], [9.96, 0.183, 3.879], [6.614, 6.421, 2.05], [6.721, 7.887, 5.489], [1.354, 11.043, 2.411], [10.665, 10.721, 8.699], [9.817, 3.008, 8.857], [8.298, 1.138, 8.222], [3.035, 7.16, 10.039], [9.886, 0.403, 6.45], [5.579, 3.175, 3.07], [10.313, 7.566, 0.503], [10.455, 5.992, 5.142], [6.491, 5.888, 9.315], [8.821, 9.335, 6.088], [4.09, 9.652, 6.036], [1.253, 10.258, 5.621], [4.859, 7.011, 7.302], [0.377, 2.493, 2.928], [3.692, 4.336, 5.872], [2.49, 1.42, 10.051], [9.939, 8.448, 8.878], [5.257, 9.312, 3.72], [10.866, 0.702, 0.008], [10.81, 3.568, 0.203], [9.83, 9.859, 1.551], [3.328, 4.847, 2.314], [1.476, 5.807, 0.374], [3.24, 2.173, 7.416], [8.354, 10.258, 10.16], [10.245, 5.608, 2.285], [7.8, 7.625, 11.038], [2.451, 7.131, 4.956], [7.409, 8.427, 8.446], [6.762, 4.128, 1.139], [5.755, 2.528, 8.411], [8.559, 6.216, 7.229], [6.62, 10.626, 7.478], [5.327, 7.481, 11.053], [1.517, 4.757, 4.653], [10.182, 8.529, 3.938], [2.838, 8.62, 1.329], [7.429, 8.82, 2.555], [0.656, 2.03, 7.661], [1.842, 3.781, 9.495], [1.763, 7.379, 7.75], [1.238, 9.212, 10.005], [3.875, 5.046, 8.754], [8.164, 6.654, 3.814], [5.231, 1.185, 5.899], [4.723, 5.217, 0.268], [3.251, 2.251, 1.892], [1.079, 5.082, 7.273], [1.947, 1.857, 5.081], [8.608, 5.331, 10.818], [4.892, 2.574, 10.959], [10.98, 8.164, 6.338], [10.731, 5.93, 9.502], [8.42, 1.452, 1.73], [8.683, 3.804, 3.843], [2.619, 10.547, 8.0], [5.511, 10.509, 0.277], [5.729, 5.614, 4.375]], "Ta": [[9.801, 2.205, 7.14], [6.198, 7.712, 3.586], [10.626, 5.427, 0.408], [6.729, 5.918, 0.229], [1.006, 6.564, 6.051], [2.113, 1.465, 3.156], [6.605, 1.482, 7.132], [4.695, 6.774, 9.158], [10.455, 10.071, 5.17], [4.632, 3.583, 1.465]], "Zr": [[8.728, 10.157, 8.061], [9.26, 7.972, 2.219], [8.908, 7.335, 5.595], [7.105, 4.66, 3.163], [8.785, 6.83, 9.13], [3.554, 5.463, 4.267], [1.036, 9.38, 7.982], [10.411, 9.635, 10.646], [1.837, 3.371, 6.389], [10.203, 0.848, 1.974], [6.59, 9.19, 10.381], [1.67, 5.811, 9.208], [3.227, 0.434, 6.194], [10.623, 4.211, 3.904], [3.702, 2.872, 9.264], [0.52, 2.181, 9.782], [5.623, 8.888, 6.96], [3.341, 6.745, 1.046]]}}, "run_times": ["melt and quench on the learned potential PET-MAD-S 1.6 (with VASP's single points, to correct its pressure), 6 runs (96 to 100 atoms): 6,187 to 7,131 s each on 4 vCPUs (AMD EPYC).", "r²SCAN+rVV10 relaxation in VASP, 6 runs (96 to 100 atoms): 647 to 3,022 s each on 16 vCPUs (AMD EPYC, Intel Xeon).", "r²SCAN response to a field in VASP, 4 runs (96 to 100 atoms): 2,148 to 2,673 s each on 16 vCPUs (AMD EPYC, Intel Xeon).", "r²SCAN+rVV10 force constants in VASP, 4 runs (96 to 100 atoms): 411 to 1,082 s each on 16 vCPUs (AMD EPYC, Intel Xeon).", "r²SCAN+rVV10 elastic constants in VASP, 6 runs (96 to 100 atoms): 661 to 1,627 s each on 16 vCPUs (AMD EPYC, Intel Xeon).", "HSE06 levels in VASP, 4 runs (96 to 100 atoms): 169 to 551 s each on 16 vCPUs (AMD EPYC, Intel Xeon).", "r²SCAN optical spectrum in VASP, 4 runs (96 to 100 atoms): 428 to 1,289 s each on 16 vCPUs (AMD EPYC, Intel Xeon)."]}